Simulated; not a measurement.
{"formula": "TaVO5", "space_group": "P2_1/c", "property": "point defect", "of": {"defect": "interstitial H"}, "method": {"name": "HSE06 supercell at one k-point, with the atoms held where r²SCAN left them after a search in PBEsol, and corrected for its size", "program": "VASP 6.6.1, with our DFT code for the band gap and the permittivities, and pydefect 0.10.1 for the correction", "known_error": "This sort of defect wasn't checked systematically, but donors' levels deeper than 0.1 eV were 0.3 eV from measured ones on average, and anion vacancies' 0.5 eV."}, "notes": ["Charges from +1 to −1 were calculated, in a supercell of 112 atoms whose images lie 11.1 Å apart. There, at one mean-value k-point, away from Γ, VASP relaxed eleven defect structures with PBEsol, and then, with r²SCAN, the best at each charge that the defect held. A relaxation stops, often at its first step in the second functional, once it is predicted to gain under 4 meV more in the first or 8 meV in the second, and that gain is counted. One that runs out of steps may have up to 50 meV left. The size correction (after Kumagai and Oba) uses a static permittivity of 25 to 44 by axis.", "Only its likeliest places were calculated, so a lower one may have been missed. Only the nearest neighbours are listed, so longer bonds may be left out.", "In such a compound of Ta and V, HSE06's gap may be too wide as well as too narrow, and the levels' depths err with it.", "The remaining notes are on the crystal's structure and ground state.", "In our tests on thirteen oxides of pentavalent V, the gap in r²SCAN was from 13% narrower than the measured one to 30% wider, and more often wider."], "caution": "Some of these results are doubtful; see the notes after them.", "structure": {"cell": {"a": 13.778, "b": 5.53, "c": 13.901, "beta": 120.34}, "sites": [["Ta", "4e", 0.0587, 0.2472, 0.3578], ["Ta", "4e", 0.4413, 0.7486, 0.7991], ["V", "4e", 0.1544, 0.7406, 0.562], ["V", "4e", 0.3457, 0.2424, 0.9076], ["O", "4e", 0.0054, 0.5197, 0.2604], ["O", "4e", 0.0768, 0.7452, 0.1268], ["O", "4e", 0.1194, 0.5251, 0.9724], ["O", "4e", 0.128, 0.0237, 0.9925], ["O", "4e", 0.2045, 0.248, 0.3654], ["O", "4e", 0.2953, 0.7425, 0.1611], ["O", "4e", 0.3749, 0.522, 0.3669], ["O", "4e", 0.378, 0.0234, 0.3509], ["O", "4e", 0.423, 0.2371, 0.5499], ["O", "4e", 0.4971, 0.0192, 0.757]], "relaxed_in": "r²SCAN", "starting_structure": "a calculated one from the Materials Project"}, "values": {"host_band_gap_eV": 3.6, "stable_charges": [1, 0], "further_charges_may_be_stable": true, "transition_levels": [{"charges": "+1/0", "above_valence_band_eV": 3.11, "below_conduction_band_eV": 0.5}]}, "ground_state": {"method": "r²SCAN", "program": "our DFT code", "energy_above_hull_meV_per_atom": 0, "magnetic_order": "none"}, "notes_on_the_results": {"notes": ["VASP then ran HSE06 on two of the defect's structures and on the perfect cell, with the atoms held. Those are the states that were stable in r²SCAN or might become so, and the hybrid hasn't tested any other charge. The valence-band top is the perfect cell's highest level, moved by r²SCAN's step from its k-point to the true top, and the gap of 3.6 eV is HSE06's by our DFT code. These values leave out spin–orbit coupling, which hardly changes the ground state's gap.", "As the Fermi level rises through the gap, the defect's charge goes from +1 to 0. (+1/0) lies 3.11 eV above the valence-band top and 0.50 eV below the conduction-band bottom. No negative state was found to be stable in the gap (but no starting structure put a second electron into the first one's distortion).", "Counting from the valence-band top, the study from r²SCAN's energies, in the same gap, has (+1/0) at 3.19 eV. That study's energy at a charge of 0 isn't plain r²SCAN's, whose self-interaction tends to spread a carrier. The trapped electron's energy is taken from its orbital, as calculated in the same structure without that carrier.", "At a charge of +1, it has 1 O at 0.97 Å. At a charge of 0, with one unpaired electron and 81% of the atoms' spin on one V, it has 1 O at 0.98 Å.", "At a charge of 0, HSE06 leaves a force of 1.1 eV/Å, net of any in the perfect cell, on an atom, so that state might gain up to some tenths of an eV by relaxing. With self-interaction taken out, the study in r²SCAN traps an electron 0.41 eV from the conduction-band bottom, at a charge of 0. Methods can differ by half an eV or more on such a carrier, even on one structure."]}, "run_times": {"this_property": ["Our DFT code, HSE06 single point (56 atoms, 8 k-points): 3.6 min on 32 vCPUs (AMD EPYC).", "Our DFT code, r²SCAN single point with band energies (56 atoms, 30 k-points, bands at 4 k-points): 22 s on 16 vCPUs (AMD EPYC).", "Our DFT code, r²SCAN DFPT Γ-point phonons, permittivity and Born charges with their ground state (56 atoms, 16 k-points, further k-points of its own for the field's response): 8.1 min on 16 vCPUs (AMD EPYC).", "pydefect, finite-size charge corrections, 19 runs: 2 to 5 s each on 4 vCPUs, summing to 52 s.", "Its runs, timed or not, include those on the perfect crystal, and the semilocal search for the defect's structures."]}}